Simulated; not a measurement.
{"formula": "Sr6Bi3Sb", "space_group": "P2_1/c", "property": "band gap under pressure", "method": {"name": "r²SCAN+rVV10, from cells of slightly less and more volume with the shape and atoms relaxed, at 0 K", "program": "dft", "known_error": "In our tests of r²SCAN on nine mostly stiff crystals without moments, the gap's dE/d ln V was on average 1.0 eV from the measured one and its dE/dP 7 meV per GPa, though a soft crystal's error per GPa can be many times that."}, "notes": ["The values leave out spin–orbit coupling.", "The remaining notes are on the crystal's structure and ground state.", "The ground state's two gaps alone don't show whether spin–orbit coupling has inverted the bands.", "Without spin–orbit coupling, the gap in r²SCAN+rVV10 of a compound of Pb, Bi or Po can be far wider than the real one, as it is in PbTe and Bi₂Te₃.", "With spin–orbit coupling a gap in r²SCAN+rVV10 is usually too narrow, unless the bands are inverted, so it needn't be nearer the real one than the gap without."], "caution": "Some of these results are doubtful; see the notes after them.", "values": {"gap_slope_with_pressure_meV_per_GPa": null, "gap_slope_with_log_volume_eV": null, "least_direct_gap_slope_with_log_volume_eV": null, "hydrostatic_bulk_modulus_GPa": null}, "structure": {"cell": {"a": 8.258, "b": 8.828, "c": 14.233, "beta": 124.95}, "sites": [["Sr", "4e", 0.1137, 0.1832, 0.4311], ["Sr", "4e", 0.2405, 0.6902, 0.4227], ["Sr", "4e", 0.4065, 0.0802, 0.2516], ["Bi", "2a", 0, 0, 0], ["Bi", "4e", 0.2207, 0.0798, 0.7468], ["Sb", "2d", 0.5, 0, 0.5]], "relaxed_in": "r²SCAN+rVV10", "starting_structure": "a calculated one from the Alexandria database"}, "ground_state": {"method": "r²SCAN+rVV10", "program": "dft", "energy_above_hull_meV_per_atom": 89, "band_gap_eV": 0.81, "band_gap_with_spin_orbit_eV": 0.53, "magnetic_order": "none"}, "notes_on_the_results": {"notes": ["Under pressure the cell's shape doesn't follow smoothly, so the numbers that follow may be far off, and don't count as results. With 2% less and more volume (steps of 0.02 in ln V), and the shape and atoms relaxed, the pressure changes by +0.53 and −0.49 GPa, which is a bulk modulus of 25.4 GPa. Each 1% of volume changes a by 0.32%, b by 0.10% and c by 0.58%, and the angles too. The r²SCAN+rVV10 gap changes by +23 meV when squeezed and by −28 meV when stretched, so dE/d ln V is −1.29 eV and dE/dP is 50.9 meV per GPa. The gap stays direct, so the least direct gap has nearly the same slope.", "Its elastic constants didn't settle whether the structure is mechanically stable, and these results are for it with its symmetry kept."]}, "run_times": {"this_property": ["r²SCAN+rVV10 relaxation in a fixed cell, 9 runs (20 atoms, 54 k-points): from 34 s (1 step) to 96 s (5 steps) on 16 vCPUs (Intel Xeon), summing to 9.0 min.", "r²SCAN+rVV10 single point with band energies, 3 runs (20 atoms, 36 k-points, bands at 21 k-points): 17 to 35 s each on 16 vCPUs (Intel Xeon), summing to 70 s.", "Together these used 2.7 vCPU-hours."]}}